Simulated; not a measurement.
{"formula": "CaIn2S4", "space_group": "Cmcm", "property": "spin–orbit splittings at the band edges", "method": {"name": "r²SCAN with spin–orbit coupling", "program": "dft", "known_error": "In our tests on 11 semiconductors with no atom heavier than tellurium, r²SCAN's split-off energies were typically 5% under the measured ones (in Carrier and Wei, arXiv:cond-mat/0403409), while its gaps are usually too narrow, and its spin splittings have had only one test against measurement (Sakano et al., arXiv:1205.3005)."}, "notes": ["The bands, and so the gap, were made self-consistent with spin–orbit coupling, with no atom moved.", "The crystal has an inversion, which with time reversal keeps every level twofold, so no band's spins are split.", "Coordinates of k are in the reciprocal axes of the conventional cell.", "The remaining notes are on the crystal's structure and ground state.", "The gap in r²SCAN is typically 20 to 30% too narrow, by our tests."], "values": {"r²SCAN_gap_without_the_coupling_eV": 1.25, "r²SCAN_gap_with_the_coupling_eV": 1.25, "valence_top_at": "near k = (0.2, 0.03, 0)", "conduction_bottom_at": "zone-boundary point k = (0.5, 0.5, 0)", "valence_spin_splitting_meV": 0, "valence_spin_splitting_coefficient_α_eV_Å": 0, "conduction_spin_splitting_meV": 0, "conduction_spin_splitting_coefficient_α_eV_Å": 0}, "measured": ["Measured on CaIn2S4 (Fd-3m): band gap 1.98 eV.", "Measured on CaIn2S4 (Fd-3m): optical gap 2.03 eV (powder, direct, hydrothermal microspheres, UV-Vis DRS Tauc plot)."], "structure": {"cell": {"a": 3.851, "b": 12.667, "c": 12.472}, "sites": [["Ca", "4c", 0, 0.1068, 0.25], ["In", "8f", 0, 0.3623, 0.069], ["S", "4a", 0, 0, 0], ["S", "4c", 0, 0.4503, 0.25], ["S", "8f", 0, 0.2773, 0.6156]], "relaxed_in": "r²SCAN", "starting_structure": "a calculated one from the Alexandria database"}, "ground_state": {"method": "r²SCAN", "program": "dft", "energy_above_hull_meV_per_atom": 27, "magnetic_order": "none"}, "notes_on_the_results": {"notes": ["Without the coupling, neither edge is a threefold level that lies clear of the other bands, so no split-off energy is given."]}, "run_times": {"this_property": ["r²SCAN+SOC single point with band energies (14 atoms, 40 k-points, with a search for the band edges over many further k-points): 13 s on 16 vCPUs (AMD EPYC)."]}}